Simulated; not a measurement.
{"formula": "SrAg2VS4", "space_group": "I222", "property": "relaxed structure and formation energy", "method": {"name": "r²SCAN", "program": "dft", "known_error": "On magnetic metals in our tests, it missed measured formation enthalpies by 0.08 eV per atom and volumes by 2% on average. Its competing phases and elements may have used any of our builds. Put on one zero, their energies agreed within 0.13 meV per atom in nine of ten, but about one magnetic run in fifty ended in another state."}, "notes": ["A learned potential took the relaxation's first steps, and DFT finished it. No distortion of lower symmetry was looked for, except any that an order of spins or orbitals brings, so the crystal may be unstable against one.", "The hull is built from a list of measured and predicted phases of these elements, in the same method. Most of those were relaxed by a learned potential and then loosely by DFT, which in a few left the potential's cell as it was.", "In our tests the cohesive energies of 22 transition metals missed by 0.4 eV per atom on average, and a compound carries its elements' errors in proportion.", "The states at the Fermi level are averaged over about 0.1 eV.", "Our list of phases has no other structure of this formula, so none was compared.", "Without a U, r²SCAN can turn an insulating sulfide or selenide with moments into a metal, as r²SCAN did GaV₄S₈ in our tests, though most such metals had no gap in HSE06 either.", "r²SCAN can give a metal moments that are too large, or that the real one lacks, and can choose the wrong order."], "structure": {"cell": {"a": 6.669, "b": 6.941, "c": 7.666}, "sites": [["Ag", "4i", 0, 0, 0.3054], ["Sr", "2b", 0.5, 0, 0], ["V", "2d", 0, 0.5, 0], ["S", "8k", 0.1875, 0.3057, 0.8346]], "relaxed_in": "r²SCAN", "before_relaxation": {"source": "a calculated one from the Alexandria database", "space_group": "I-42m", "cell": {"a": 6.861, "c": 7.701}, "sites": [["Ag", "4d", 0, 0.5, 0.25], ["Sr", "2a", 0, 0, 0], ["V", "2b", 0, 0, 0.5], ["S", "8i", 0.1894, 0.1894, 0.3359]]}}, "values": {"formation_energy_eV_per_atom": -1.019, "energy_above_hull_meV_per_atom": 50, "cohesive_energy_eV_per_atom": 4.02, "band_gap_eV": 0.0, "states_at_fermi_level_per_eV_per_atom": 0.31, "unenhanced_sommerfeld_coefficient_mJ_per_K2_per_mol_of_atoms": 0.74, "density_g_per_cm3": 4.52, "volume_Å3_per_atom": 22.18, "magnetic_order": "ferromagnetic", "kind_of_order_is_decided_in_this_method": true, "net_moment_μB_per_formula_unit": 1.05, "dimensions_of_bonding": 3, "is_polar": false, "nearest_neighbours_Å": {"V–S": 2.23, "Ag–S": 2.49, "Sr–S": 3.16}, "neighbours": {"Ag": "4 S (2 at 2.49 and 2 at 2.69 Å) and 1 Ag at 2.98 Å [AgS₄, with angles of 90, 94, 133 and 170°]", "Sr": "8 S (4 at 3.16 and 4 at 3.23 Å) [SrS₈ triangular dodecahedron]", "V": "4 S at 2.23 Å [VS₄ tetrahedron, angles 106 to 112°]", "S": "1 V at 2.23 Å, 2 Ag at 2.49 and 2.69 Å and 2 Sr at 3.16 and 3.23 Å"}, "shortest_distances_of_other_pairs_Å": {"Ag–V": 3.65, "Ag–Sr": 3.78, "Sr–V": 3.83}, "lowest_mixture_of_other_formulas": [{"formula": "Ag3VS4", "space_group": "Pmn2_1", "share_of_atoms": 0.444, "formation_energy_eV_per_atom": -0.497, "structure_is_from": "our own calculations"}, {"formula": "SrS", "space_group": "Fm-3m", "share_of_atoms": 0.25, "formation_energy_eV_per_atom": -2.464, "structure_is_from": "the Materials Project"}, {"formula": "V5S8", "space_group": "C2/m", "share_of_atoms": 0.181, "formation_energy_eV_per_atom": -1.2, "structure_is_from": "the Materials Project"}, {"formula": "Ag2S", "space_group": "Cmcm", "share_of_atoms": 0.125, "formation_energy_eV_per_atom": -0.125, "structure_is_from": "the Materials Project"}], "energy_above_that_mixture_meV_per_atom": 50}, "notes_on_the_results": {"notes": ["The crystal's relaxation began in space group I-42m with 8 atoms in the primitive cell, and didn't keep that symmetry.", "Through its 4 S, Ag shares edges with 4 Sr, and corners with 4 Ag (Ag–S–Ag 141°) and 4 V. Through its 8 S, Sr shares edges with 8 Ag and 2 V, and corners with 8 Sr and 4 V. Through its 4 S, V shares edges with 2 Sr, and corners with 8 Ag and 4 Sr.", "The formation energy is relative to fcc Ag, fcc Sr (ferromagnetic in r²SCAN, unlike the real metal; the moments lower that metal by about 8 meV per Sr atom), bcc V and orthorhombic S₈.", "Its Fermi level lies about 0.5 eV below a gap of about 0.4 eV, with 1 hole between them for every 8 atoms."]}, "run_times": {"relaxation_and_ground_state": ["The learned potential PET-OMat, first guess at the structure, which DFT may not use (8 atoms): 9 s on 4 vCPUs (AMD EPYC).", "r²SCAN single point, 7 runs (8 atoms): from 10 s (256 k-points, light settings) to 34 s (8×8×8 k-mesh, spin-polarised) on 4 vCPUs (AMD EPYC), summing to 1.9 min.", "r²SCAN single point, 8 runs (spin-polarised): from 11 s (16 atoms, 128 k-points, light settings) to 2.1 min (32 atoms, 64 k-points, light settings) on 16 vCPUs, summing to 6.0 min.", "r²SCAN relaxation, 4 runs (spin-polarised): from 13 s (8 atoms, 6×6×6 k-mesh, 5 steps) to 2.7 min (32 atoms, 128 k-points, 4 steps) on 16 vCPUs (AMD EPYC), summing to 5.9 min.", "r²SCAN single point with band energies (8 atoms, 500 k-points, bands at 364 k-points, spin-polarised): 45 s on 16 vCPUs (AMD EPYC).", "Together these used 3.5 vCPU-hours."]}}